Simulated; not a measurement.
{"material": "amorphous B₀.₈Y₀.₂O₁.₅ on GaN", "family": "amorphous insulators on GaN and silicon carbide", "design": {"channel": "GaN", "host": "B", "guest": "Y", "share": 0.2, "nitrogen": 0}, "what": "one periodic stack of amorphous B₀.₈Y₀.₂O₁.₅ and GaN(0001), with two interfaces", "formula": "Ga120Y10B40H18N120O84", "method": "Quenched from the melt with the learned potential PET-MAD, and partly relaxed in r²SCAN with the channel's inner planes held. The barriers use this stack's line-up, HSE06 edges for the channel, and dielectric-dependent PBE0 edges for the vibrating glass. The channel is two mirrored halves, whose backs are capped with hydrogen and face each other across a gap.", "check_against_measurements": {"summary": "Barriers for holes were compared with 18 photoemission values from three groups, mostly of simple oxides on GaN. A change of insulator within one group's values was 0.63 eV off, against 1.03 eV for predicting no change, but among the metal oxides alone it was hardly better than predicting no change. Barriers for electrons failed the same check (1.6 eV off, no better than no change), and oxynitrides, the interface's own dipole and the other properties are unchecked.", "properties": {"barrier for holes": {"bar": "missed, with an error in a change of 0.63 eV, where 0.5 was allowed and predicting no change gives 1.03", "least_change_taken_as_resolved": "0.65 eV"}}, "failed": {"barrier for electrons": "an error in a change of 1.63 eV, against a bar of 0.50 and 1.60 for predicting no change"}}, "known_limit": "Against 12 measured cases on GaN and SiC, ten of this method's conduction edges were within about 0.8 eV, as often high as low. MgO's was about 3 eV too low, and that of an oxide of Al and Ti 1.5 eV too high. So a change in the barrier for electrons between insulators was no better than predicting none.", "caveats": ["By our own rule, a cell is partly crystallised if its cations' strongest Bragg peak is over half a perfect crystal's. Glassy ones have 0.15 to 0.4 of it, and some lie between.", "The hybrid's gaps of these glasses can miss those of real films by about 2 eV either way. Silica's is 9.9 eV against a measured 8.9 (Afanas'ev and Stesmans, 2000), and MgO's barriers on GaN are 2.3 eV for holes and 0.1 for electrons, against a measured 1.2 and 2.8 (Supardan and colleagues, 2019)."], "quench_ps": 13.8, "partly_crystallised": false, "strongest_bragg_peak_of_the_cations": 0.117, "barriers_ev": {"electrons": 3.281, "holes": 2.0}, "r2scan_gap_at_one_k_point_ev": 2.39, "largest_force_left_ev_angstrom": 0.301, "structure_from_learned_potential": {"lattice_angstrom": [[9.567, 5.524, 0.0], [-9.567, 5.524, 0.0], [0.0, 0.0, 46.965]], "sites_fractional": [["Ga", 0.9981, 0.4954, 0.5976], ["Ga", 0.1686, 0.8354, 0.5967], ["Ga", 0.9934, 0.003, 0.5977], ["Ga", 0.1582, 0.335, 0.5965], ["Ga", 0.334, 0.6672, 0.5985], ["Ga", 0.3259, 0.1625, 0.5975], ["Ga", 0.4975, 0.4982, 0.5905], ["Ga", 0.6571, 0.8279, 0.5979], ["Ga", 0.4973, 0.9973, 0.5955], ["Ga", 0.6582, 0.3271, 0.5997], ["Ga", 0.8382, 0.6623, 0.5987], ["Ga", 0.8205, 0.1543, 0.5954], ["N", 0.1643, 0.6629, 0.5845], ["N", 0.3325, 0.0013, 0.5827], ["N", 0.1613, 0.1693, 0.5839], ["N", 0.3311, 0.4987, 0.5831], ["N", 0.4956, 0.83, 0.5821], ["N", 0.4945, 0.3296, 0.5839], ["N", 0.6697, 0.6635, 0.5848], ["N", 0.8231, 0.9901, 0.5825], ["N", 0.6627, 0.1681, 0.583], ["N", 0.8283, 0.4921, 0.5847], ["N", 0.999, 0.8358, 0.585], ["N", 0.9862, 0.3243, 0.583], ["Ga", 0.1667, 0.6662, 0.5426], ["Ga", 0.3335, 0.0001, 0.5418], ["Ga", 0.1658, 0.167, 0.5424], ["Ga", 0.3318, 0.5003, 0.5413], ["Ga", 0.4997, 0.833, 0.5417], ["Ga", 0.4997, 0.331, 0.5417], ["Ga", 0.6693, 0.6685, 0.542], ["Ga", 0.8321, 0.9987, 0.5417], ["Ga", 0.6665, 0.1674, 0.542], ["Ga", 0.8323, 0.4981, 0.5428], ["Ga", 0.0001, 0.8342, 0.5428], ["Ga", 0.9976, 0.3321, 0.5418], ["N", 0.0, 0.5, 0.5285], ["N", 0.1667, 0.8333, 0.5285], ["N", 0.0, 0.0, 0.5285], ["N", 0.1667, 0.3333, 0.5285], ["N", 0.3333, 0.6667, 0.5285], ["N", 0.3333, 0.1667, 0.5285], ["N", 0.5, 0.5, 0.5285], ["N", 0.6667, 0.8333, 0.5285], ["N", 0.5, 0.0, 0.5285], ["N", 0.6667, 0.3333, 0.5285], ["N", 0.8333, 0.6667, 0.5285], ["N", 0.8333, 0.1667, 0.5285], ["Ga", 0.0, 0.5, 0.4868], ["Ga", 0.1667, 0.8333, 0.4868], ["Ga", 0.0, 0.0, 0.4868], ["Ga", 0.1667, 0.3333, 0.4868], ["Ga", 0.3333, 0.6667, 0.4868], ["Ga", 0.3333, 0.1667, 0.4868], ["Ga", 0.5, 0.5, 0.4868], ["Ga", 0.6667, 0.8333, 0.4868], ["Ga", 0.5, 0.0, 0.4868], ["Ga", 0.6667, 0.3333, 0.4868], ["Ga", 0.8333, 0.6667, 0.4868], ["Ga", 0.8333, 0.1667, 0.4868], ["N", 0.1667, 0.6667, 0.4732], ["N", 0.3333, 1.0, 0.4732], ["N", 0.1667, 0.1667, 0.4732], ["N", 0.3333, 0.5, 0.4732], ["N", 0.5, 0.8333, 0.4732], ["N", 0.5, 0.3333, 0.4732], ["N", 0.6667, 0.6667, 0.4732], ["N", 0.8333, 1.0, 0.4732], ["N", 0.6667, 0.1667, 0.4732], ["N", 0.8333, 0.5, 0.4732], ["N", 0.0, 0.8333, 0.4732], ["N", 1.0, 0.3333, 0.4732], ["Ga", 0.1667, 0.6667, 0.4315], ["Ga", 0.3333, 1.0, 0.4315], ["Ga", 0.1667, 0.1667, 0.4315], ["Ga", 0.3333, 0.5, 0.4315], ["Ga", 0.5, 0.8333, 0.4315], ["Ga", 0.5, 0.3333, 0.4315], ["Ga", 0.6667, 0.6667, 0.4315], ["Ga", 0.8333, 1.0, 0.4315], ["Ga", 0.6667, 0.1667, 0.4315], ["Ga", 0.8333, 0.5, 0.4315], ["Ga", 0.0, 0.8333, 0.4315], ["Ga", 1.0, 0.3333, 0.4315], ["N", 0.0, 0.5, 0.4179], ["N", 0.1667, 0.8333, 0.4179], ["N", 0.0, 0.0, 0.4179], ["N", 0.1667, 0.3333, 0.4179], ["N", 0.3333, 0.6667, 0.4179], ["N", 0.3333, 0.1667, 0.4179], ["N", 0.5, 0.5, 0.4179], ["N", 0.6667, 0.8333, 0.4179], ["N", 0.5, 0.0, 0.4179], ["N", 0.6667, 0.3333, 0.4179], ["N", 0.8333, 0.6667, 0.4179], ["N", 0.8333, 0.1667, 0.4179], ["Ga", 0.0, 0.5, 0.3762], ["Ga", 0.1667, 0.8333, 0.3762], ["Ga", 0.0, 0.0, 0.3762], ["Ga", 0.1667, 0.3333, 0.3762], ["Ga", 0.3333, 0.6667, 0.3762], ["Ga", 0.3333, 0.1667, 0.3762], ["Ga", 0.5, 0.5, 0.3762], ["Ga", 0.6667, 0.8333, 0.3762], ["Ga", 0.5, 0.0, 0.3762], ["Ga", 0.6667, 0.3333, 0.3762], ["Ga", 0.8333, 0.6667, 0.3762], ["Ga", 0.8333, 0.1667, 0.3762], ["N", 0.1667, 0.6667, 0.3626], ["N", 0.3333, 1.0, 0.3626], ["N", 0.1667, 0.1667, 0.3626], ["N", 0.3333, 0.5, 0.3626], ["N", 0.5, 0.8333, 0.3626], ["N", 0.5, 0.3333, 0.3626], ["N", 0.6667, 0.6667, 0.3626], ["N", 0.8333, 1.0, 0.3626], ["N", 0.6667, 0.1667, 0.3626], ["N", 0.8333, 0.5, 0.3626], ["N", 0.0, 0.8333, 0.3626], ["N", 1.0, 0.3333, 0.3626], ["H", 0.3333, 1.0, 0.3409], ["H", 0.1667, 0.1667, 0.3409], ["H", 0.3333, 0.5, 0.3409], ["H", 0.5, 0.8333, 0.3409], ["H", 0.6667, 0.6667, 0.3409], ["H", 0.6667, 0.1667, 0.3409], ["H", 0.8333, 0.5, 0.3409], ["H", 0.0, 0.8333, 0.3409], ["H", 1.0, 0.3333, 0.3409], ["Ga", 0.0058, 0.5009, 0.0001], ["Ga", 0.1616, 0.8248, 0.0011], ["Ga", 0.0003, 0.9954, 0.0026], ["Ga", 0.1744, 0.3379, 0.9963], ["Ga", 0.3358, 0.6657, 0.9987], ["Ga", 0.3373, 0.1633, 0.0005], ["Ga", 0.5028, 0.4981, 0.0019], ["Ga", 0.6701, 0.833, 0.0033], ["Ga", 0.5024, 0.9981, 0.0019], ["Ga", 0.6685, 0.329, 1.0], ["Ga", 0.8317, 0.6647, 0.9996], ["Ga", 0.8386, 0.1613, 0.9996], ["N", 0.1713, 0.6652, 0.0145], ["N", 0.3305, 0.9939, 0.0137], ["N", 0.1703, 0.1671, 0.0117], ["N", 0.3372, 0.5011, 0.0136], ["N", 0.5011, 0.8318, 0.0139], ["N", 0.5017, 0.3295, 0.0146], ["N", 0.6679, 0.6655, 0.0147], ["N", 0.8364, 0.9985, 0.0165], ["N", 0.6728, 0.1642, 0.014], ["N", 0.8352, 0.4973, 0.0125], ["N", 0.9979, 0.8275, 0.0147], ["N", 0.0048, 0.3324, 0.0119], ["Ga", 0.1677, 0.6665, 0.0554], ["Ga", 0.3325, 0.999, 0.0554], ["Ga", 0.1676, 0.1679, 0.0545], ["Ga", 0.3333, 0.5003, 0.0549], ["Ga", 0.4994, 0.8325, 0.0555], ["Ga", 0.5004, 0.3328, 0.0556], ["Ga", 0.6672, 0.6665, 0.0559], ["Ga", 0.8337, 0.0004, 0.0566], ["Ga", 0.6683, 0.1667, 0.0553], ["Ga", 0.8337, 0.4996, 0.0547], ["Ga", 0.9993, 0.8321, 0.0558], ["Ga", 0.0011, 0.3331, 0.0542], ["N", 0.0, 0.5, 0.0689], ["N", 0.1667, 0.8333, 0.0689], ["N", 0.0, 0.0, 0.0689], ["N", 0.1667, 0.3333, 0.0689], ["N", 0.3333, 0.6667, 0.0689], ["N", 0.3333, 0.1667, 0.0689], ["N", 0.5, 0.5, 0.0689], ["N", 0.6667, 0.8333, 0.0689], ["N", 0.5, 0.0, 0.0689], ["N", 0.6667, 0.3333, 0.0689], ["N", 0.8333, 0.6667, 0.0689], ["N", 0.8333, 0.1667, 0.0689], ["Ga", 0.0, 0.5, 0.1106], ["Ga", 0.1667, 0.8333, 0.1106], ["Ga", 0.0, 0.0, 0.1106], ["Ga", 0.1667, 0.3333, 0.1106], ["Ga", 0.3333, 0.6667, 0.1106], ["Ga", 0.3333, 0.1667, 0.1106], ["Ga", 0.5, 0.5, 0.1106], ["Ga", 0.6667, 0.8333, 0.1106], ["Ga", 0.5, 0.0, 0.1106], ["Ga", 0.6667, 0.3333, 0.1106], ["Ga", 0.8333, 0.6667, 0.1106], ["Ga", 0.8333, 0.1667, 0.1106], ["N", 0.1667, 0.6667, 0.1242], ["N", 0.3333, 1.0, 0.1242], ["N", 0.1667, 0.1667, 0.1242], ["N", 0.3333, 0.5, 0.1242], ["N", 0.5, 0.8333, 0.1242], ["N", 0.5, 0.3333, 0.1242], ["N", 0.6667, 0.6667, 0.1242], ["N", 0.8333, 1.0, 0.1242], ["N", 0.6667, 0.1667, 0.1242], ["N", 0.8333, 0.5, 0.1242], ["N", 0.0, 0.8333, 0.1242], ["N", 1.0, 0.3333, 0.1242], ["Ga", 0.1667, 0.6667, 0.1659], ["Ga", 0.3333, 1.0, 0.1659], ["Ga", 0.1667, 0.1667, 0.1659], ["Ga", 0.3333, 0.5, 0.1659], ["Ga", 0.5, 0.8333, 0.1659], ["Ga", 0.5, 0.3333, 0.1659], ["Ga", 0.6667, 0.6667, 0.1659], ["Ga", 0.8333, 1.0, 0.1659], ["Ga", 0.6667, 0.1667, 0.1659], ["Ga", 0.8333, 0.5, 0.1659], ["Ga", 0.0, 0.8333, 0.1659], ["Ga", 1.0, 0.3333, 0.1659], ["N", 0.0, 0.5, 0.1795], ["N", 0.1667, 0.8333, 0.1795], ["N", 0.0, 0.0, 0.1795], ["N", 0.1667, 0.3333, 0.1795], ["N", 0.3333, 0.6667, 0.1795], ["N", 0.3333, 0.1667, 0.1795], ["N", 0.5, 0.5, 0.1795], ["N", 0.6667, 0.8333, 0.1795], ["N", 0.5, 0.0, 0.1795], ["N", 0.6667, 0.3333, 0.1795], ["N", 0.8333, 0.6667, 0.1795], ["N", 0.8333, 0.1667, 0.1795], ["Ga", 0.0, 0.5, 0.2212], ["Ga", 0.1667, 0.8333, 0.2212], ["Ga", 0.0, 0.0, 0.2212], ["Ga", 0.1667, 0.3333, 0.2212], ["Ga", 0.3333, 0.6667, 0.2212], ["Ga", 0.3333, 0.1667, 0.2212], ["Ga", 0.5, 0.5, 0.2212], ["Ga", 0.6667, 0.8333, 0.2212], ["Ga", 0.5, 0.0, 0.2212], ["Ga", 0.6667, 0.3333, 0.2212], ["Ga", 0.8333, 0.6667, 0.2212], ["Ga", 0.8333, 0.1667, 0.2212], ["N", 0.1667, 0.6667, 0.2348], ["N", 0.3333, 1.0, 0.2348], ["N", 0.1667, 0.1667, 0.2348], ["N", 0.3333, 0.5, 0.2348], ["N", 0.5, 0.8333, 0.2348], ["N", 0.5, 0.3333, 0.2348], ["N", 0.6667, 0.6667, 0.2348], ["N", 0.8333, 1.0, 0.2348], ["N", 0.6667, 0.1667, 0.2348], ["N", 0.8333, 0.5, 0.2348], ["N", 0.0, 0.8333, 0.2348], ["N", 1.0, 0.3333, 0.2348], ["H", 0.3333, 1.0, 0.2565], ["H", 0.1667, 0.1667, 0.2565], ["H", 0.3333, 0.5, 0.2565], ["H", 0.5, 0.8333, 0.2565], ["H", 0.6667, 0.6667, 0.2565], ["H", 0.6667, 0.1667, 0.2565], ["H", 0.8333, 0.5, 0.2565], ["H", 0.0, 0.8333, 0.2565], ["H", 1.0, 0.3333, 0.2565], ["O", 0.4383, 0.6374, 0.9089], ["B", 0.5962, 0.4174, 0.7945], ["Y", 0.0301, 0.0382, 0.6999], ["O", 0.0459, 0.5358, 0.9615], ["O", 0.4983, 0.7233, 0.6787], ["O", 0.3796, 0.1574, 0.9606], ["O", 0.8462, 0.8888, 0.9144], ["O", 0.1368, 0.1056, 0.9204], ["O", 0.9494, 0.1188, 0.895], ["O", 0.2018, 0.9536, 0.837], ["O", 0.5318, 0.4889, 0.9633], ["O", 0.8803, 0.6462, 0.6359], ["B", 0.7553, 0.5425, 0.8366], ["O", 0.3759, 0.6791, 0.6359], ["Y", 0.7364, 0.0489, 0.7142], ["O", 0.1503, 0.6123, 0.7476], ["O", 0.7938, 0.8708, 0.7226], ["B", 0.1487, 0.9208, 0.8627], ["O", 0.0099, 0.8714, 0.8707], ["B", 0.7036, 0.746, 0.7329], ["B", 0.2926, 0.586, 0.8524], ["O", 0.5276, 0.0062, 0.633], ["O", 0.0928, 0.5734, 0.7961], ["B", 0.701, 0.6098, 0.8985], ["O", 0.1568, 0.3206, 0.9048], ["Y", 0.0213, 0.3079, 0.8621], ["O", 0.8661, 0.1157, 0.9627], ["B", 0.3184, 0.9343, 0.8276], ["B", 0.261, 0.3059, 0.8247], ["B", 0.7088, 0.8833, 0.8275], ["O", 0.3404, 0.3794, 0.8047], ["B", 0.0287, 0.3234, 0.7405], ["B", 0.6603, 0.5526, 0.95], ["O", 0.6145, 0.3073, 0.6374], ["O", 0.6778, 0.7888, 0.8096], ["B", 0.0745, 0.522, 0.7692], ["Y", 0.5218, 0.8535, 0.9353], ["O", 0.1144, 0.6738, 0.9208], ["O", 0.4087, 0.2924, 0.8898], ["O", 0.4266, 0.0511, 0.8116], ["O", 0.1591, 0.2426, 0.6862], ["B", 0.5023, 0.7346, 0.6491], ["O", 0.4459, 0.2374, 0.8426], ["O", 0.199, 0.9802, 0.6741], ["O", 0.2813, 0.1403, 0.6347], ["O", 0.8581, 0.0349, 0.6772], ["O", 0.4357, 0.9335, 0.9026], ["O", 0.697, 0.8716, 0.9638], ["B", 0.8468, 0.1959, 0.8009], ["O", 0.2878, 0.6171, 0.8239], ["O", 0.6031, 0.3722, 0.7328], ["O", 0.7837, 0.4548, 0.8504], ["B", 0.6448, 0.2984, 0.7151], ["O", 0.2538, 0.8078, 0.811], ["O", 0.4361, 0.1717, 0.6732], ["B", 0.5163, 0.7951, 0.7551], ["B", 0.8965, 0.7395, 0.867], ["O", 0.5875, 0.4925, 0.7712], ["O", 0.331, 0.4822, 0.6832], ["B", 0.8381, 0.9804, 0.9612], ["O", 0.7832, 0.0991, 0.6351], ["O", 0.7896, 0.6341, 0.9609], ["O", 0.1726, 0.2466, 0.8441], ["B", 0.0828, 0.1783, 0.9078], ["O", 0.7352, 0.9737, 0.8463], ["B", 0.5161, 0.1936, 0.8231], ["O", 0.2233, 0.9225, 0.8871], ["B", 0.3804, 0.6174, 0.691], ["O", 0.3504, 0.6902, 0.96], ["O", 0.5616, 0.9236, 0.7444], ["O", 0.9663, 0.034, 0.6349], ["O", 0.6205, 0.6344, 0.8802], ["O", 0.4159, 0.7319, 0.775], ["O", 0.945, 0.9482, 0.9648], ["B", 0.5723, 0.2689, 0.6647], ["O", 0.6292, 0.2751, 0.962], ["O", 0.6457, 0.2086, 0.8342], ["Y", 0.6237, 0.0598, 0.8712], ["B", 0.2221, 0.0129, 0.7449], ["B", 0.2137, 0.6734, 0.8095], ["B", 0.9767, 0.6315, 0.6501], ["B", 0.5063, 0.1538, 0.9597], ["O", 0.7437, 0.1209, 0.7853], ["O", 0.6482, 0.5081, 0.8175], ["O", 0.8426, 0.6698, 0.8927], ["O", 0.4252, 0.6049, 0.8578], ["O", 0.9895, 0.3819, 0.7631], ["O", 0.1413, 0.4194, 0.6287], ["Y", 0.4823, 0.6061, 0.796], ["B", 0.1922, 0.3752, 0.6842], ["O", 0.63, 0.7957, 0.6361], ["O", 0.6652, 0.3317, 0.6867], ["O", 0.9537, 0.1931, 0.731], ["O", 0.1077, 0.0085, 0.7409], ["O", 0.2237, 0.3756, 0.9589], ["Y", 0.5394, 0.0873, 0.7677], ["B", 0.8702, 0.0527, 0.6492], ["O", 0.5562, 0.2814, 0.7949], ["O", 0.1864, 0.5339, 0.8709], ["O", 0.8427, 0.685, 0.8415], ["O", 0.1613, 0.4188, 0.7291], ["B", 0.8304, 0.9923, 0.9046], ["B", 0.7194, 0.3105, 0.858], ["B", 0.6347, 0.498, 0.7427], ["O", 0.3893, 0.9205, 0.8546], ["O", 0.8149, 0.2723, 0.8703], ["B", 0.641, 0.0553, 0.6496], ["O", 0.6044, 0.2663, 0.8799], ["O", 0.7104, 0.6227, 0.7295], ["O", 0.0915, 0.4208, 0.6773], ["B", 0.483, 0.2668, 0.8709], ["O", 0.6419, 0.5247, 0.9211], ["O", 0.2071, 0.8506, 0.6343], ["B", 0.1545, 0.8523, 0.6599], ["B", 0.3454, 0.9202, 0.8822], ["Y", 0.0256, 0.8704, 0.9247], ["O", 0.3375, 0.0204, 0.7484], ["Y", 0.2087, 0.5281, 0.9268], ["B", 0.4904, 0.6223, 0.8838], ["O", 0.3179, 0.6518, 0.7126], ["O", 0.4994, 0.0238, 0.9618], ["O", 0.6407, 0.0689, 0.677], ["O", 0.1009, 0.7823, 0.963], ["O", 0.0073, 0.523, 0.6407], ["B", 0.0857, 0.6639, 0.9486], ["B", 0.209, 0.561, 0.729], ["B", 0.0852, 0.4539, 0.6503], ["Y", 0.3501, 0.3093, 0.9313], ["O", 0.9482, 0.2587, 0.8177], ["B", 0.3122, 0.1026, 0.6594], ["O", 0.5831, 0.7168, 0.7491], ["O", 0.6633, 0.2017, 0.7288], ["O", 0.0541, 0.7256, 0.6715], ["O", 0.7043, 0.9864, 0.9056]]}, "structure_after_r2scan": {"lattice_angstrom": [[9.567, 5.524, 0.0], [-9.567, 5.524, 0.0], [0.0, 0.0, 46.965]], "sites_fractional": [["Ga", 0.0015, 0.4976, 0.598], ["Ga", 0.171, 0.8373, 0.597], ["Ga", 0.9958, 0.0062, 0.5983], ["Ga", 0.1609, 0.3376, 0.5968], ["Ga", 0.3384, 0.6691, 0.5985], ["Ga", 0.3278, 0.1636, 0.5976], ["Ga", 0.4993, 0.4996, 0.5912], ["Ga", 0.6623, 0.8318, 0.597], ["Ga", 0.5003, 0.9992, 0.5962], ["Ga", 0.6609, 0.3302, 0.6002], ["Ga", 0.8406, 0.665, 0.599], ["Ga", 0.8245, 0.1583, 0.5947], ["N", 0.1677, 0.6649, 0.5847], ["N", 0.3354, 0.0028, 0.5829], ["N", 0.1639, 0.1714, 0.5841], ["N", 0.3329, 0.4998, 0.5831], ["N", 0.499, 0.8333, 0.5821], ["N", 0.4968, 0.331, 0.5841], ["N", 0.6716, 0.6648, 0.5847], ["N", 0.8272, 0.9941, 0.5822], ["N", 0.6646, 0.1705, 0.5832], ["N", 0.8315, 0.4948, 0.5849], ["N", 0.0016, 0.8389, 0.5852], ["N", 0.9901, 0.3276, 0.5829], ["Ga", 0.1672, 0.6665, 0.5428], ["Ga", 0.334, 0.0004, 0.542], ["Ga", 0.166, 0.1673, 0.5426], ["Ga", 0.332, 0.5003, 0.5415], ["Ga", 0.4999, 0.8336, 0.5418], ["Ga", 0.4999, 0.3312, 0.542], ["Ga", 0.6694, 0.6683, 0.5421], ["Ga", 0.8328, 0.9991, 0.5416], ["Ga", 0.6663, 0.1676, 0.5421], ["Ga", 0.8327, 0.4984, 0.5431], ["Ga", 0.0004, 0.8347, 0.5431], ["Ga", 0.9983, 0.3328, 0.5417], ["N", 0.0, 0.5, 0.5285], ["N", 0.1667, 0.8333, 0.5285], ["N", 0.0, 0.0, 0.5285], ["N", 0.1667, 0.3333, 0.5285], ["N", 0.3333, 0.6667, 0.5285], ["N", 0.3333, 0.1667, 0.5285], ["N", 0.5, 0.5, 0.5285], ["N", 0.6667, 0.8333, 0.5285], ["N", 0.5, 0.0, 0.5285], ["N", 0.6667, 0.3333, 0.5285], ["N", 0.8333, 0.6667, 0.5285], ["N", 0.8333, 0.1667, 0.5285], ["Ga", 0.0, 0.5, 0.4868], ["Ga", 0.1667, 0.8333, 0.4868], ["Ga", 0.0, 0.0, 0.4868], ["Ga", 0.1667, 0.3333, 0.4868], ["Ga", 0.3333, 0.6667, 0.4868], ["Ga", 0.3333, 0.1667, 0.4868], ["Ga", 0.5, 0.5, 0.4868], ["Ga", 0.6667, 0.8333, 0.4868], ["Ga", 0.5, 0.0, 0.4868], ["Ga", 0.6667, 0.3333, 0.4868], ["Ga", 0.8333, 0.6667, 0.4868], ["Ga", 0.8333, 0.1667, 0.4868], ["N", 0.1667, 0.6667, 0.4732], ["N", 0.3333, 1.0, 0.4732], ["N", 0.1667, 0.1667, 0.4732], ["N", 0.3333, 0.5, 0.4732], ["N", 0.5, 0.8333, 0.4732], ["N", 0.5, 0.3333, 0.4732], ["N", 0.6667, 0.6667, 0.4732], ["N", 0.8333, 1.0, 0.4732], ["N", 0.6667, 0.1667, 0.4732], ["N", 0.8333, 0.5, 0.4732], ["N", 0.0, 0.8333, 0.4732], ["N", 1.0, 0.3333, 0.4732], ["Ga", 0.1667, 0.6667, 0.4315], ["Ga", 0.3333, 1.0, 0.4315], ["Ga", 0.1667, 0.1667, 0.4315], ["Ga", 0.3333, 0.5, 0.4315], ["Ga", 0.5, 0.8333, 0.4315], ["Ga", 0.5, 0.3333, 0.4315], ["Ga", 0.6667, 0.6667, 0.4315], ["Ga", 0.8333, 1.0, 0.4315], ["Ga", 0.6667, 0.1667, 0.4315], ["Ga", 0.8333, 0.5, 0.4315], ["Ga", 0.0, 0.8333, 0.4315], ["Ga", 1.0, 0.3333, 0.4315], ["N", 0.0, 0.5, 0.4179], ["N", 0.1667, 0.8333, 0.4179], ["N", 0.0, 0.0, 0.4179], ["N", 0.1667, 0.3333, 0.4179], ["N", 0.3333, 0.6667, 0.4179], ["N", 0.3333, 0.1667, 0.4179], ["N", 0.5, 0.5, 0.4179], ["N", 0.6667, 0.8333, 0.4179], ["N", 0.5, 0.0, 0.4179], ["N", 0.6667, 0.3333, 0.4179], ["N", 0.8333, 0.6667, 0.4179], ["N", 0.8333, 0.1667, 0.4179], ["Ga", 0.0, 0.5, 0.3762], ["Ga", 0.1667, 0.8333, 0.3762], ["Ga", 0.0, 0.0, 0.3762], ["Ga", 0.1667, 0.3333, 0.3762], ["Ga", 0.3333, 0.6667, 0.3762], ["Ga", 0.3333, 0.1667, 0.3762], ["Ga", 0.5, 0.5, 0.3762], ["Ga", 0.6667, 0.8333, 0.3762], ["Ga", 0.5, 0.0, 0.3762], ["Ga", 0.6667, 0.3333, 0.3762], ["Ga", 0.8333, 0.6667, 0.3762], ["Ga", 0.8333, 0.1667, 0.3762], ["N", 0.1667, 0.6667, 0.3626], ["N", 0.3333, 1.0, 0.3626], ["N", 0.1667, 0.1667, 0.3626], ["N", 0.3333, 0.5, 0.3626], ["N", 0.5, 0.8333, 0.3626], ["N", 0.5, 0.3333, 0.3626], ["N", 0.6667, 0.6667, 0.3626], ["N", 0.8333, 1.0, 0.3626], ["N", 0.6667, 0.1667, 0.3626], ["N", 0.8333, 0.5, 0.3626], ["N", 0.0, 0.8333, 0.3626], ["N", 1.0, 0.3333, 0.3626], ["H", 0.3333, 1.0, 0.3409], ["H", 0.1667, 0.1667, 0.3409], ["H", 0.3333, 0.5, 0.3409], ["H", 0.5, 0.8333, 0.3409], ["H", 0.6667, 0.6667, 0.3409], ["H", 0.6667, 0.1667, 0.3409], ["H", 0.8333, 0.5, 0.3409], ["H", 0.0, 0.8333, 0.3409], ["H", 1.0, 0.3333, 0.3409], ["Ga", 0.0036, 0.5037, 0.9997], ["Ga", 0.1598, 0.828, 0.0013], ["Ga", 0.9956, 0.9956, 0.0028], ["Ga", 0.1723, 0.3419, 0.9964], ["Ga", 0.335, 0.6695, 0.9985], ["Ga", 0.3342, 0.1656, 0.0009], ["Ga", 0.5021, 0.5003, 0.0024], ["Ga", 0.6689, 0.8361, 0.0019], ["Ga", 0.5007, 0.0013, 0.002], ["Ga", 0.6669, 0.3307, 0.9998], ["Ga", 0.8296, 0.6672, 0.9992], ["Ga", 0.8375, 0.1593, 0.9977], ["N", 0.1695, 0.6675, 0.0143], ["N", 0.329, 0.9966, 0.0138], ["N", 0.1675, 0.1693, 0.0115], ["N", 0.3363, 0.5042, 0.0135], ["N", 0.5001, 0.8349, 0.0137], ["N", 0.5002, 0.3309, 0.0147], ["N", 0.6669, 0.6686, 0.0146], ["N", 0.8335, 0.9997, 0.0163], ["N", 0.6727, 0.1663, 0.0133], ["N", 0.833, 0.4996, 0.0122], ["N", 0.996, 0.8285, 0.0151], ["N", 0.0015, 0.3338, 0.0112], ["Ga", 0.1675, 0.6667, 0.0553], ["Ga", 0.3323, 0.9992, 0.0555], ["Ga", 0.1671, 0.1682, 0.0545], ["Ga", 0.3332, 0.5008, 0.0549], ["Ga", 0.4995, 0.8329, 0.0553], ["Ga", 0.5004, 0.333, 0.0557], ["Ga", 0.6674, 0.6675, 0.0557], ["Ga", 0.8329, 0.0005, 0.0564], ["Ga", 0.6688, 0.167, 0.0549], ["Ga", 0.8334, 0.5001, 0.0546], ["Ga", 0.9989, 0.8321, 0.0559], ["Ga", 0.0001, 0.3328, 0.0539], ["N", 0.0, 0.5, 0.0689], ["N", 0.1667, 0.8333, 0.0689], ["N", 0.0, 0.0, 0.0689], ["N", 0.1667, 0.3333, 0.0689], ["N", 0.3333, 0.6667, 0.0689], ["N", 0.3333, 0.1667, 0.0689], ["N", 0.5, 0.5, 0.0689], ["N", 0.6667, 0.8333, 0.0689], ["N", 0.5, 0.0, 0.0689], ["N", 0.6667, 0.3333, 0.0689], ["N", 0.8333, 0.6667, 0.0689], ["N", 0.8333, 0.1667, 0.0689], ["Ga", 0.0, 0.5, 0.1106], ["Ga", 0.1667, 0.8333, 0.1106], ["Ga", 0.0, 0.0, 0.1106], ["Ga", 0.1667, 0.3333, 0.1106], ["Ga", 0.3333, 0.6667, 0.1106], ["Ga", 0.3333, 0.1667, 0.1106], ["Ga", 0.5, 0.5, 0.1106], ["Ga", 0.6667, 0.8333, 0.1106], ["Ga", 0.5, 0.0, 0.1106], ["Ga", 0.6667, 0.3333, 0.1106], ["Ga", 0.8333, 0.6667, 0.1106], ["Ga", 0.8333, 0.1667, 0.1106], ["N", 0.1667, 0.6667, 0.1242], ["N", 0.3333, 1.0, 0.1242], ["N", 0.1667, 0.1667, 0.1242], ["N", 0.3333, 0.5, 0.1242], ["N", 0.5, 0.8333, 0.1242], ["N", 0.5, 0.3333, 0.1242], ["N", 0.6667, 0.6667, 0.1242], ["N", 0.8333, 1.0, 0.1242], ["N", 0.6667, 0.1667, 0.1242], ["N", 0.8333, 0.5, 0.1242], ["N", 0.0, 0.8333, 0.1242], ["N", 1.0, 0.3333, 0.1242], ["Ga", 0.1667, 0.6667, 0.1659], ["Ga", 0.3333, 1.0, 0.1659], ["Ga", 0.1667, 0.1667, 0.1659], ["Ga", 0.3333, 0.5, 0.1659], ["Ga", 0.5, 0.8333, 0.1659], ["Ga", 0.5, 0.3333, 0.1659], ["Ga", 0.6667, 0.6667, 0.1659], ["Ga", 0.8333, 1.0, 0.1659], ["Ga", 0.6667, 0.1667, 0.1659], ["Ga", 0.8333, 0.5, 0.1659], ["Ga", 0.0, 0.8333, 0.1659], ["Ga", 1.0, 0.3333, 0.1659], ["N", 0.0, 0.5, 0.1795], ["N", 0.1667, 0.8333, 0.1795], ["N", 0.0, 0.0, 0.1795], ["N", 0.1667, 0.3333, 0.1795], ["N", 0.3333, 0.6667, 0.1795], ["N", 0.3333, 0.1667, 0.1795], ["N", 0.5, 0.5, 0.1795], ["N", 0.6667, 0.8333, 0.1795], ["N", 0.5, 0.0, 0.1795], ["N", 0.6667, 0.3333, 0.1795], ["N", 0.8333, 0.6667, 0.1795], ["N", 0.8333, 0.1667, 0.1795], ["Ga", 0.0, 0.5, 0.2212], ["Ga", 0.1667, 0.8333, 0.2212], ["Ga", 0.0, 0.0, 0.2212], ["Ga", 0.1667, 0.3333, 0.2212], ["Ga", 0.3333, 0.6667, 0.2212], ["Ga", 0.3333, 0.1667, 0.2212], ["Ga", 0.5, 0.5, 0.2212], ["Ga", 0.6667, 0.8333, 0.2212], ["Ga", 0.5, 0.0, 0.2212], ["Ga", 0.6667, 0.3333, 0.2212], ["Ga", 0.8333, 0.6667, 0.2212], ["Ga", 0.8333, 0.1667, 0.2212], ["N", 0.1667, 0.6667, 0.2348], ["N", 0.3333, 1.0, 0.2348], ["N", 0.1667, 0.1667, 0.2348], ["N", 0.3333, 0.5, 0.2348], ["N", 0.5, 0.8333, 0.2348], ["N", 0.5, 0.3333, 0.2348], ["N", 0.6667, 0.6667, 0.2348], ["N", 0.8333, 1.0, 0.2348], ["N", 0.6667, 0.1667, 0.2348], ["N", 0.8333, 0.5, 0.2348], ["N", 0.0, 0.8333, 0.2348], ["N", 1.0, 0.3333, 0.2348], ["H", 0.3333, 1.0, 0.2565], ["H", 0.1667, 0.1667, 0.2565], ["H", 0.3333, 0.5, 0.2565], ["H", 0.5, 0.8333, 0.2565], ["H", 0.6667, 0.6667, 0.2565], ["H", 0.6667, 0.1667, 0.2565], ["H", 0.8333, 0.5, 0.2565], ["H", 0.0, 0.8333, 0.2565], ["H", 1.0, 0.3333, 0.2565], ["O", 0.4258, 0.6652, 0.9071], ["B", 0.5926, 0.4604, 0.7957], ["Y", 0.0202, 0.0716, 0.7066], ["O", 0.0394, 0.5467, 0.9611], ["O", 0.5211, 0.7313, 0.6777], ["O", 0.3717, 0.1637, 0.9603], ["O", 0.8457, 0.9443, 0.9238], ["O", 0.1285, 0.1274, 0.9202], ["O", 0.9417, 0.1416, 0.8941], ["O", 0.1974, 0.0014, 0.8393], ["O", 0.5271, 0.4925, 0.9636], ["O", 0.8886, 0.6566, 0.6361], ["B", 0.7514, 0.5796, 0.8391], ["O", 0.3947, 0.6795, 0.635], ["Y", 0.739, 0.0976, 0.7133], ["O", 0.2265, 0.6356, 0.7541], ["O", 0.7985, 0.9253, 0.7274], ["B", 0.1438, 0.9601, 0.8647], ["O", 0.0053, 0.9143, 0.8729], ["B", 0.7113, 0.8001, 0.7381], ["B", 0.2815, 0.624, 0.8509], ["O", 0.5373, 0.012, 0.6337], ["O", 0.0888, 0.6214, 0.7925], ["B", 0.6889, 0.6478, 0.8986], ["O", 0.147, 0.3423, 0.9041], ["Y", 0.0073, 0.3336, 0.8614], ["O", 0.8587, 0.1117, 0.9609], ["B", 0.308, 0.9763, 0.828], ["B", 0.26, 0.3573, 0.8237], ["B", 0.7413, 0.9495, 0.8293], ["O", 0.3486, 0.4447, 0.8064], ["B", 0.0478, 0.3551, 0.7401], ["B", 0.6535, 0.5672, 0.9497], ["O", 0.6279, 0.3218, 0.6382], ["O", 0.7081, 0.8394, 0.8161], ["B", 0.104, 0.558, 0.7691], ["Y", 0.5135, 0.8686, 0.9351], ["O", 0.1048, 0.6852, 0.9204], ["O", 0.3971, 0.3274, 0.8899], ["O", 0.4174, 0.0927, 0.8122], ["O", 0.1645, 0.2559, 0.6854], ["B", 0.5218, 0.7422, 0.6482], ["O", 0.4411, 0.2826, 0.8428], ["O", 0.2165, 0.9848, 0.674], ["O", 0.2881, 0.1442, 0.6348], ["O", 0.8591, 0.0516, 0.6776], ["O", 0.4284, 0.9543, 0.9021], ["O", 0.6844, 0.8669, 0.9629], ["B", 0.8493, 0.2567, 0.8004], ["O", 0.2753, 0.6641, 0.8233], ["O", 0.6364, 0.4345, 0.7355], ["O", 0.767, 0.4896, 0.8551], ["B", 0.6501, 0.345, 0.7167], ["O", 0.2345, 0.8513, 0.811], ["O", 0.445, 0.1849, 0.6733], ["B", 0.5471, 0.8682, 0.7608], ["B", 0.8933, 0.7819, 0.8687], ["O", 0.5877, 0.5397, 0.773], ["O", 0.3469, 0.491, 0.6812], ["B", 0.8322, 0.9728, 0.9552], ["O", 0.7918, 0.1144, 0.6344], ["O", 0.7842, 0.6388, 0.9604], ["O", 0.1607, 0.283, 0.8402], ["B", 0.076, 0.2015, 0.9075], ["O", 0.767, 0.0542, 0.8443], ["B", 0.509, 0.2361, 0.8233], ["O", 0.215, 0.9472, 0.8882], ["B", 0.4119, 0.6235, 0.6914], ["O", 0.3456, 0.7011, 0.9599], ["O", 0.5681, 0.9692, 0.7423], ["O", 0.9708, 0.0474, 0.6348], ["O", 0.6119, 0.6709, 0.879], ["O", 0.4785, 0.8482, 0.7857], ["O", 0.9401, 0.9423, 0.966], ["B", 0.5796, 0.288, 0.6656], ["O", 0.6217, 0.2816, 0.9616], ["O", 0.6383, 0.2493, 0.8346], ["Y", 0.614, 0.0915, 0.8703], ["B", 0.2118, 0.9985, 0.7444], ["B", 0.2007, 0.7185, 0.8088], ["B", 0.983, 0.6402, 0.6506], ["B", 0.499, 0.1606, 0.9596], ["O", 0.7511, 0.1724, 0.7846], ["O", 0.6496, 0.5504, 0.819], ["O", 0.833, 0.7197, 0.8949], ["O", 0.4206, 0.6532, 0.8557], ["O", 0.0087, 0.4251, 0.7598], ["O", 0.1441, 0.428, 0.6284], ["Y", 0.5027, 0.6743, 0.801], ["B", 0.2069, 0.3903, 0.6826], ["O", 0.6493, 0.8113, 0.6353], ["O", 0.6583, 0.3719, 0.6881], ["O", 0.9632, 0.2247, 0.7307], ["O", 0.091, 0.9777, 0.7398], ["O", 0.2176, 0.3873, 0.9589], ["Y", 0.5361, 0.1164, 0.7694], ["B", 0.8759, 0.0661, 0.6494], ["O", 0.5493, 0.3234, 0.7954], ["O", 0.1763, 0.5571, 0.8691], ["O", 0.8484, 0.7213, 0.8435], ["O", 0.1866, 0.4297, 0.7307], ["B", 0.824, 0.0312, 0.9065], ["B", 0.7068, 0.3428, 0.8598], ["B", 0.647, 0.5519, 0.7456], ["O", 0.3801, 0.9545, 0.8542], ["O", 0.803, 0.3044, 0.8716], ["B", 0.6561, 0.0844, 0.6484], ["O", 0.5853, 0.2866, 0.881], ["O", 0.7156, 0.6786, 0.7326], ["O", 0.1112, 0.4431, 0.6776], ["B", 0.4711, 0.2995, 0.8714], ["O", 0.6275, 0.5614, 0.9206], ["O", 0.2134, 0.8501, 0.6343], ["B", 0.1651, 0.8576, 0.6602], ["B", 0.3377, 0.9461, 0.8823], ["Y", 0.0231, 0.892, 0.9268], ["O", 0.3343, 0.026, 0.7485], ["Y", 0.2013, 0.5437, 0.9268], ["B", 0.4804, 0.6574, 0.8819], ["O", 0.3747, 0.6553, 0.7172], ["O", 0.4921, 0.0307, 0.9621], ["O", 0.6662, 0.1317, 0.6744], ["O", 0.0995, 0.7952, 0.9629], ["O", 0.0116, 0.53, 0.6411], ["B", 0.0787, 0.6754, 0.9484], ["B", 0.2625, 0.5723, 0.7334], ["B", 0.094, 0.4672, 0.6504], ["Y", 0.3434, 0.3224, 0.9327], ["O", 0.948, 0.3325, 0.8169], ["B", 0.3215, 0.1079, 0.6597], ["O", 0.6007, 0.7773, 0.7568], ["O", 0.6563, 0.2384, 0.7295], ["O", 0.0617, 0.7321, 0.672], ["O", 0.6934, 0.0069, 0.9032]]}, "definitions": "The barrier for holes is the channel's valence edge less the insulator's, and that for electrons is the insulator's conduction edge less the channel's. By our own rule, the glass's valence edge passes over one filled level for every 20 anions, which in oxides usually puts it 0.2 to 0.7 eV under the highest, and with nitrogen can put it further. Its conduction edge passes over up to as many empty levels that are spread over fewer than ten atoms.", "run_times": ["r²SCAN and HSE06 on the channel's crystal (4 atoms): 11 s on 16 vCPUs (Intel Xeon).", "melt, quench and vibrations of the glass with PET-MAD, 6 runs (125 atoms): 1,165 to 4,901 s each on 4 vCPUs (AMD EPYC, Intel Xeon).", "r²SCAN relaxation of the glass in the DFT code, 6 runs (125 atoms): 415 to 744 s each on 16 vCPUs (AMD EPYC, Intel Xeon).", "levels of the glass in the DFT code, once with HSE06 and twice with dielectric-dependent PBE0, 6 runs (125 atoms): 225 to 675 s each on 16 vCPUs (AMD EPYC, Intel Xeon).", "melt and quench of the insulator on the channel with PET-MAD, 10 runs (302 atoms): 1,506 to 2,390 s each on 16 vCPUs (AMD EPYC).", "r²SCAN relaxation of the stack in the DFT code, 10 runs (392 atoms): 441 to 1,393 s each on 16 vCPUs (AMD EPYC, Intel Xeon)."]}